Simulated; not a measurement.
{"formula": "BiMn2Cl8", "space_group": "P-1", "property": "magnetic ordering temperature, exchange couplings and magnons", "method": {"name": "r²SCAN+U+rVV10 (U = 1.7 eV on Mn) fit to collinear orders' energies, with a classical Monte Carlo", "program": "The DFT code and UppASD 6.0.2", "known_error": "On oxides and fluorides with a U it was mostly too low, and came within a quarter of the measured ordering temperature for 7 of 9 in our first test but only 1 of 11 in a second, where it gave 0.1 to 2 times the measured one, and it was far too high for a ferromagnetic iodide."}, "notes": ["The couplings are from the energies of collinear orders, with the relaxed crystal held. 17 runs were made, in cells of up to 22 atoms. The k-meshes have 72 to 144 points.", "The Curie–Weiss temperature is much rougher than an ordering temperature, and can have the wrong sign where couplings compete.", "With the same couplings, quantum spins S would have mean-field and Curie–Weiss temperatures (S + 1)/S times as large as these classical ones.", "With a U the couplings and magnons may still be too strong. Classical spins order too low, which can hide that in the temperature.", "The values leave out spin–orbit coupling.", "The remaining notes are on the crystal's structure and ground state.", "In our tests on five chlorides and bromides, the gap in r²SCAN with a U was up to 1.5 eV too narrow.", "r²SCAN+U+rVV10 can choose the wrong magnetic order, or give one to a crystal that really has none."], "caution": "Some of these results are doubtful; see the notes after them.", "values": {"neel_temperature_K": null}, "structure": {"cell": {"a": 3.784, "b": 8.884, "c": 8.976, "alpha": 91.03, "beta": 99.43, "gamma": 94}, "sites": [["Bi", "1a", 0, 0, 0], ["Mn", "2i", 0.2368, 0.3333, 0.4028], ["Cl", "2i", 0.102, 0.2803, 0.1379], ["Cl", "2i", 0.2318, 0.8232, 0.5295], ["Cl", "2i", 0.3327, 0.4639, 0.6508], ["Cl", "2i", 0.446, 0.1081, 0.8143]], "relaxed_in": "r²SCAN+U+rVV10 (U = 1.7 eV on Mn)", "starting_structure": "a calculated one from the Alexandria database"}, "ground_state": {"method": "r²SCAN+U+rVV10", "program": "dft", "energy_above_hull_meV_per_atom": 58, "magnetic_order": "antiferromagnetic"}, "notes_on_the_results": {"notes": ["The fit is too poor for any of the figures below to be given as a value. Such a misfit comes from couplings of more than two spins, from orbitals that are filled differently in different orders, or from longer couplings than could be fitted.", "They are fitted to E = −Σ J e·e over pairs of unit vectors, so a positive J favours parallel spins. There are 6 couplings, out to 7.8 Å, which take in those of longer bonds. Of the couplings, 5 are too small to tell from none, and taken as none. The fit has no separate term for 2 bonds within that reach, the shortest at 6.27 Å, so their couplings are either missing or taken in by others. The fit misses the energies by 4.8 meV per spin, where those energies span 59 meV per spin. The spins are Mn 4.5 μB, by the orders' net moments. In this method it is a metal, whose couplings can reach much further than these cells show, so the fit is rougher than an insulator's.", "The chief couplings in meV, each with the first atom's number of such neighbours: Mn–Mn +47.4 (1 at 3.69 Å).", "All of one atom's couplings add up to: Mn +47.4 meV.", "In the model this order is stable against every small turn, so no spiral, canting or other order lies lower.", "In a classical Monte Carlo (UppASD) it is disordered even at a twenty-fifth of the 183 K of mean field, so no ordering temperature or magnons are given. Its couplings of over a twentieth of the strongest join the spins only into small groups. The Curie–Weiss temperature is +183 K."]}, "run_times": {"this_property": ["r²SCAN+U+rVV10 single point, 17 runs (spin-polarised): from 20 s (22 atoms, 72 k-points) to 60 s (22 atoms, 75 k-points) on 16 vCPUs (Intel Xeon), summing to 10 min.", "UppASD, classical Heisenberg Monte Carlo temperature scan with the model's ground state and spin waves (4 spins and 2 couplings per cell, supercells of some thousands of spins): 8 s on 16 vCPUs (AMD EPYC).", "Together these used 2.8 vCPU-hours."]}}